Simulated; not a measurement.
{"formula": "Cs2NaBiCl6", "space_group": "Fm-3m", "property": "electric field gradients and quadrupole couplings", "method": {"name": "r²SCAN+rVV10", "program": "dft", "known_error": "In our tests on 74 crystals, 83 quadrupole couplings of various elements lay typically 10% from the measured ones, and within 25% four times in five, though small ones can be far off."}, "notes": ["The gradients are for atoms at rest. Vzz is the tensor's principal value of largest size. A coupling is the size of eQVzz/h, for the isotope's tabulated quadrupole moment Q (Stone, IAEA, INDC(NDS)-0833, 2021).", "Spin–orbit coupling is left out, which can move the gradients at and beside Bi. In our tests it moved some heavy elements' by next to nothing, and Bi's in Bi₂Se₃ by over half.", "The remaining notes are on the crystal's structure and ground state.", "Without spin–orbit coupling, the gap in r²SCAN+rVV10 of a compound of Pb, Bi or Po can be far wider than the real one, as it is in PbTe and Bi₂Te₃.", "With spin–orbit coupling a gap in r²SCAN+rVV10 is usually too narrow, so it needn't be nearer the real one than the gap without."], "structure": {"cell": {"a": 10.767}, "sites": [["Cs", "8c", 0.25, 0.25, 0.25], ["Na", "4a", 0, 0, 0], ["Bi", "4b", 0.5, 0.5, 0.5], ["Cl", "24e", 0.2502, 0, 0]], "relaxed_in": "r²SCAN+rVV10", "starting_structure": "a measured one from the Crystallography Open Database"}, "values": {"sites": {"Cs": {"Vzz_1e21_V_per_m2": 0.0}, "Na": {"Vzz_1e21_V_per_m2": 0.0}, "Bi": {"Vzz_1e21_V_per_m2": 0.0}, "Cl": {"Vzz_1e21_V_per_m2": 8.72, "asymmetry": 0.0, "Vzz_axis": "along ⟨100⟩ (along its bonds to Bi and Na)", "isotope": "35Cl", "quadrupole_coupling_size_MHz": 17.2, "highest_NQR_line_MHz": 8.62}}}, "ground_state": {"method": "r²SCAN+rVV10", "program": "dft", "energy_above_hull_meV_per_atom": 0, "magnetic_order": "none"}, "notes_on_the_results": {"notes": ["Among the atoms of Cl, Vzz lies along 3 different directions.", "By Löwdin's projections, Cl's p orbital along the axis of Vzz holds 1.74 electrons, and the two across it 1.89 each on average. These counts move charge from anions to cations, so they compare only between sites with like neighbours, and to about 0.03 electron. In our tests an imbalance of under 0.2 electron followed the gradient poorly."]}, "run_times": {"this_property": ["r²SCAN+rVV10 single point with electric field gradients (10 atoms, 5×5×5 k-mesh): 10 s on 4 vCPUs (AMD EPYC).", "r²SCAN+rVV10 single point (10 atoms, 5×5×5 k-mesh): 9 s on 4 vCPUs (AMD EPYC).", "Together these used 76 vCPU-seconds."]}}